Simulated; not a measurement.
{"formula": "ScAlCO", "space_group": "P6_3mc", "property": "point defect", "of": {"defect": "B on C's site"}, "method": {"name": "r²SCAN supercell at one k-point, searched from several starting structures in PBEsol, relaxed in VASP, given its energies by single points in our DFT code, corrected for its size, and set against HSE06's band edges", "program": "VASP 6.6.1 for the supercells' structures, with our DFT code for their energies, our DFT code for the band edges and the permittivity, and pydefect 0.10.1 for the correction", "known_error": "Twenty-four acceptors' levels were 0.26 eV from measured ones on average, and mostly too deep, and localised holes were up to 0.8 eV too deep; formation energies were 0.5 eV off for Schottky and Frenkel pairs, nearly all in halides, and a like calculation of neutral oxygen vacancies was 0.8 eV off. All those tests but the oxygen vacancies' had VASP's energies for the supercells, and not our DFT code's. The cells weren't relaxed again in our DFT code, which would usually change the energies only slightly."}, "notes": ["Charges from +1 to −1 were calculated, in a supercell of 72 atoms whose images lie 9.7 Å apart. There, at one mean-value k-point, away from Γ, VASP relaxed nine defect structures with PBEsol, and then, with r²SCAN, the best at each charge that the defect held. A relaxation stops, often at its first step in the second functional, once it is predicted to gain under 4 meV more in the first or 8 meV in the second, and that gain is counted. One that runs out of steps may have up to 50 meV left. The size correction (after Kumagai and Oba) uses a static permittivity of 13 to 22 by axis.", "O₂ is taken as no richer than at 1000 K and 1 bar, and all else is at 0 K.", "The remaining notes are on the crystal's structure and ground state.", "The gap in r²SCAN is typically 20 to 30% too narrow, by our tests."], "caution": "Some of these results are doubtful; see the notes after them.", "values": {"host_band_gap_eV": 2.17, "stable_charges": [1, 0, -1], "transition_levels": [{"charges": "+1/0", "above_valence_band_eV": null, "below_conduction_band_eV": null}, {"charges": "0/-1", "above_valence_band_eV": 0.84, "below_conduction_band_eV": 1.34, "kind": "hole localised at the defect"}], "formation_energy_with_fermi_level_at_valence_band_top_eV": {"+1": 1.84, "0": 2.1, "-1": 2.93}, "formation_energy_with_fermi_level_in_mid_gap_eV": 1.84, "growth_for_these_energies": {"favours_the_defect": "most", "chemical_potentials_from_elements_at_0_K_eV": {"B": -0.6, "C": -0.65}, "in_equilibrium_with": ["solid Al₂O₃ from the Materials Project", "solid ScAl₃ from the Materials Project", "solid ScB₂ from the Materials Project", "solid Sc₃AlO₆ from Alexandria"]}, "unpaired_electrons": {"+1": null, "0": 1, "-1": 0}}, "structure": {"cell": {"a": 3.245, "c": 10.177}, "sites": [["Sc", "2b", "1/3", "2/3", 0], ["Al", "2a", 0, 0, 0.2167], ["C", "2b", "1/3", "2/3", 0.6381], ["O", "2a", 0, 0, 0.3932]], "relaxed_in": "r²SCAN", "starting_structure": "a calculated one from the Materials Project"}, "ground_state": {"method": "r²SCAN", "program": "our DFT code", "energy_above_hull_meV_per_atom": 0, "magnetic_order": "none"}, "notes_on_the_results": {"notes": ["Aligned by the mean electrostatic potential, HSE06's valence-band top lies 0.36 eV below r²SCAN's, and its conduction-band bottom 0.29 eV above r²SCAN's, whose gap is 1.52 eV with the supercell's settings. Unless it is said below, a deep level stays put while those edges move, so its depth changes by that edge's shift.", "The formation energies and levels are from single points in our DFT code with r²SCAN, at the same k-point, on the structures that VASP relaxed: the perfect cell's and the defect's at charges of +1, 0 and −1, and also as the trapped hole distorts it. The elements' energies are our DFT code's too, as the chemical potentials are. The structures, the spins, the orbitals that decide which states count and the relaxation that follows a capture are VASP's. So are r²SCAN's own gap and band edges above.", "The level (+1/0) isn't settled, since if the localised hole comes out too deep, it comes out too near the valence band. The crossing (+1/−1) doesn't depend on that, and lies 0.54 eV above the valence-band top. At the level (0/−1) the hole is localised on and around one B (one with 3 Al and 3 Sc neighbours). Its energy is taken from the orbital that it empties, in the distorted cell with that orbital filled, since r²SCAN would spread it out, and moves with the valence-band top from r²SCAN to HSE06. In our tests holes that spread this far over their neighbours came out 0.2 to 0.3 eV too deep in a cell of the usual size.", "At a charge of −1, it has 3 Al at 2.08 Å and 3 Sc at 2.33 Å, where C had 3 Al at 2.04 Å and 3 Sc at 2.34 Å. At a charge of +1, with two unpaired electrons and 35% of the atoms' spin on one B, it has 3 Al at 2.15 Å and 3 Sc at 2.42 Å, where C had 3 Al at 2.04 Å and 3 Sc at 2.34 Å. At a charge of 0 the defect has the localised hole. 24% of its orbital is on one B, with 16% in all on two Sc and 16% in all on two C nearby. The B's 3 bonds to Al, of 2.08 Å, lengthen by between 0.01 and 0.05 Å, and its 3 bonds to Sc, of 2.33 Å, lengthen by 0.04 Å.", "The following capture's numbers are only for information, and aren't settled, since the carrier is loosely trapped, and in GaN such a one's emission came out 0.8 eV too low. At a charge of 0 the defect can capture an electron from the conduction-band bottom, which frees 1.34 eV. The atoms then move, by 0.9 amu^½ Å in mass-weighted distance, and give 0.41 eV to phonons, so the emission peaks at 0.93 eV. Of that relaxation, 0.17 eV is the correction for the cell's size, mostly for the ions' polarisation beyond it. The motion and its forces are only those within the cell. By the forces that set off that motion, the phonons' mean energy is 69 meV, and so the Huang–Rhys factor is 5.9. That makes the band 0.39 eV wide at half its height in the cold, and 0.42 eV at 300 K. The two states' parabolas cross 0.53 eV up, which is the classical barrier to capture without light. Any error in HSE06's gap passes into these energies.", "The spin isn't settled, since with no unpaired electrons the charge of +1 lies only about 0.01 eV higher than with two.", "These numbers aren't settled, and are only for information. Counted from the valence-band top, the runs put the level (+1/0) at 0.25 eV.", "The charge 0 is stable by only 0.29 eV, which is within this method's error, so it may not be stable at all. Each charge's spin was chosen at a k-point that splits degenerate levels, and in PBEsol unless another came close there, so a higher one may be the true one. Only the nearest neighbours are listed, so longer bonds may be left out."]}, "run_times": {"this_property": ["Our DFT code, r²SCAN single point, 6 runs: from 4 s (8 atoms, 147 k-points) to 1.7 min (72 atoms, 1 k-point, spin-polarised, charged cell) on 4 vCPUs (Intel Xeon), summing to 4.7 min.", "Our DFT code, HSE06 single point with band energies (8 atoms, 147 k-points, bands at 2 k-points): 23 s on 16 vCPUs (AMD EPYC).", "Our DFT code, r²SCAN single point with band energies (8 atoms, 243 k-points, bands at 4 k-points): 5 s on 4 vCPUs (AMD EPYC).", "Our DFT code, r²SCAN DFPT Γ-point phonons, permittivity and Born charges with their ground state (8 atoms, 243 k-points, 576-point k-mesh for the density and further k-points of its own for the field's response): 21 s on 16 vCPUs (AMD EPYC).", "pydefect, finite-size charge corrections, 16 runs: 2 to 4 s each on 4 vCPUs (AMD EPYC), summing to 50 s.", "Our DFT code, r²SCAN single point with band energies (8 atoms, 243 k-points, bands at 19 k-points): 13 s on 4 vCPUs (Intel Xeon).", "Its runs, timed or not, include those on the perfect crystal, and any on an element, but not those behind its hull of competing phases."]}}